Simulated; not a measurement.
{"formula": "V2Ni9Pd", "space_group": "P4/mmm", "property": "electric field gradients and quadrupole couplings", "method": {"name": "r²SCAN", "program": "our DFT code", "known_error": "In our tests on 74 crystals, none a known magnet or with a U, 83 quadrupole couplings lay typically 10% from the measured ones, but small ones can be far off, and in four salts with nearly degenerate d orbitals Fe's Mössbauer splittings were mostly 1.6 to 3 times too large."}, "notes": ["The gradients are for atoms at rest. Vzz is the tensor's principal value of largest size. A coupling is the size of eQVzz/h, for the isotope's tabulated quadrupole moment Q (Stone, IAEA, INDC(NDS)-0833, 2021). A site's number counts its element's sites in the structure's order.", "The gradient at Pd is what is left of large parts that cancel. In our repeats of gradients over 0.3 × 10²¹ V/m² that passed our other checks, our DFT code's and VASP's sizes differed by over a quarter at 3 of 36 sites of Pd and 12 of 55 of Pt.", "The gradient at Ni1, Ni2, Ni3 and Ni4 is less sure than the known error says. In our repeats of gradients over 0.3 × 10²¹ V/m² that passed our other checks, our DFT code's and VASP's sizes differed by over a quarter at 17 of 48 sites of Ni and 12 of 44 of Ir, against 4% of all others.", "The gradients are those of the magnetic state, whose order, uneven filling of the orbitals or slight distortion can give a site a gradient or an asymmetry that the structure's symmetry forbids. Where it makes a site's atoms differ, the largest is given. An NQR line leaves out the hyperfine field of that order, which would split it."], "caution": "Some of these results are doubtful; see the notes after them.", "structure": {"cell": {"a": 3.544, "c": 10.611}, "sites": [["V", "2g", 0, 0, 0.3298], ["Ni", "1c", 0.5, 0.5, 0], ["Ni", "2e", 0, 0.5, 0.5], ["Ni", "2h", 0.5, 0.5, 0.339], ["Ni", "4i", 0, 0.5, 0.1779], ["Pd", "1a", 0, 0, 0]], "relaxed_in": "r²SCAN", "starting_structure": "a calculated one from the Alexandria database"}, "values": {"sites": {"V": {"Vzz_1e21_V_per_m2": -0.02}, "Ni1": {"Vzz_1e21_V_per_m2": -2.01, "asymmetry": 0.15, "isotope": "61Ni", "quadrupole_coupling_size_MHz": 7.88, "highest_NQR_line_MHz": 3.96}, "Ni2": {"Vzz_1e21_V_per_m2": -2.74, "asymmetry": 0.07, "isotope": "61Ni", "quadrupole_coupling_size_MHz": 10.7, "highest_NQR_line_MHz": 5.37}, "Ni3": {"Vzz_1e21_V_per_m2": -3.67, "asymmetry": 0.0, "isotope": "61Ni", "quadrupole_coupling_size_MHz": 14.4, "highest_NQR_line_MHz": 7.19}, "Ni4": {"Vzz_1e21_V_per_m2": -2.15, "asymmetry": 0.4, "isotope": "61Ni", "quadrupole_coupling_size_MHz": 8.41, "highest_NQR_line_MHz": 4.32}, "Pd": {"Vzz_1e21_V_per_m2": -3.07, "asymmetry": 0.12, "isotope": "105Pd", "quadrupole_coupling_size_MHz": 49.0, "highest_NQR_line_MHz": 14.7}}}, "ground_state": {"method": "r²SCAN", "program": "our DFT code", "energy_above_hull_meV_per_atom": 34, "magnetic_order": "antiferromagnetic"}, "notes_on_the_results": {"notes": ["At V, a coarser mesh of k-points changes the gradient by 66%.", "By Löwdin's projections, V's d orbitals hold 3.96 electrons, and dxy + dx²−y² − (dxz + dyz)/2 − dz² is −0.02, with z along the axis of Vzz. These counts move charge from anions to cations, so they compare only between sites with like neighbours, and to about 0.03 electron. A positive imbalance makes Vzz more positive, but uneven p orbitals, which aren't counted, often outweigh it.", "At Ni1, Ni2, Ni3, Ni4 and Pd, a coarser mesh of k-points may change the gradient by up to a quarter, or by 0.04 × 10²¹ V/m² where it is small.", "At V the asymmetry comes out as 0.40, with Vzz along c, and 51V's coupling and highest NQR line as 0.02 and 0.004 MHz. Only Vzz is given as a value, and it shows only that the gradient is near zero, since in a metal so small a one may be mostly the k-mesh's noise.", "The remaining notes are on the crystal's structure and ground state.", "Only some starts reach its moments, and DFT often gives such a metal moments that the real one lacks, so this one's may not be real."]}, "run_times": {"this_property": ["Our DFT code, r²SCAN single point with electric field gradients, 2 runs (24 atoms, spin-polarised): 1.9 min (336 k-points) and 2.8 min (728 k-points) on 16 vCPUs (AMD EPYC).", "Our DFT code, r²SCAN single point (24 atoms, 384 k-points, spin-polarised): 2.6 min on 16 vCPUs (AMD EPYC).", "Together these used 1.9 vCPU-hours."]}}